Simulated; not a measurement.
{"formula": "LaNiRu2Ga4", "space_group": "R-3m", "property": "Mössbauer parameters", "of": {"nucleus": "99Ru"}, "method": {"name": "r²SCAN", "program": "dft", "known_error": "In our tests its isomer shifts missed 11 measured ones by 0.06 mm/s on average, of a range of 1.9."}, "notes": ["The parameters are for atoms at rest. Velocities are for the γ ray of 89.4 keV. The coupling is eQVzz, for the excited level's tabulated quadrupole moment Q of +231 mb (Stone, IAEA, INDC(NDS)-0833, 2021).", "The isomer shift is against Ru metal, from the density at the nucleus by a straight line that is fitted to the measured shifts of 11 sites. Four of those are complex ions, which we calculated in salts of our own choice. We haven't compared this nucleus's calculated couplings with measured ones."], "caution": "Some of these results are doubtful; see the notes after them.", "structure": {"cell": {"a": 4.199, "c": 26.592}, "sites": [["La", "3a", 0, 0, 0], ["Ni", "3b", 0, 0, 0.5], ["Ru", "6c", 0, 0, 0.2277], ["Ga", "6c", 0, 0, 0.1323], ["Ga", "6c", 0, 0, 0.4075]], "relaxed_in": "r²SCAN", "starting_structure": "a calculated one from the Alexandria database"}, "values": {"sites": {"Ru": {"isomer_shift_mm_per_s": -0.43, "quadrupole_coupling_mm_per_s": 0.02}}}, "ground_state": {"method": "r²SCAN", "program": "dft", "energy_above_hull_meV_per_atom": 79, "magnetic_order": "none"}, "notes_on_the_results": {"notes": ["At Ru, a coarser mesh of k-points changes the quadrupole coupling by 0.01 mm/s.", "So its gradient, in 10²¹ V/m², isn't given as a value: Vzz = +0.31 along c (towards a neighbouring Ga) and η = 0.", "By Löwdin's projections, Ru's d orbitals hold 7.59 electrons, and dxy + dx²−y² − (dxz + dyz)/2 − dz² is 0.00, with z along the axis of Vzz. These counts move charge from anions to cations, so they compare only between sites with like neighbours, and to about 0.03 electron. A positive imbalance makes Vzz more positive, but uneven p orbitals, which aren't counted, often outweigh it."]}, "run_times": {"this_property": ["r²SCAN single point with electric field gradients (8 atoms, 3,200 k-points): 16 s on 16 vCPUs (AMD EPYC).", "r²SCAN single point with electric field gradients (8 atoms, 1,350 k-points): 25 s on 4 vCPUs (AMD EPYC).", "r²SCAN single point (8 atoms, 722 k-points): 21 s on 4 vCPUs (AMD EPYC).", "Together these used 7.3 vCPU-minutes."]}}